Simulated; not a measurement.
{"formula": "Ni3SnSe4", "space_group": "C2", "property": "relaxed structure and formation energy", "method": {"name": "r²SCAN", "program": "dft", "known_error": "On magnetic metals in our tests, it missed measured formation enthalpies by 0.08 eV per atom and volumes by 2% on average. Its competing phases and elements may have used any of our builds. Put on one zero, their energies agreed within 0.13 meV per atom in nine of ten, but about one magnetic run in fifty ended in another state."}, "notes": ["A learned potential took the relaxation's first steps, and DFT finished it. No distortion of lower symmetry was looked for, except any that an order of spins or orbitals brings, so the crystal may be unstable against one.", "The values with spin–orbit coupling rest on a further run, with no atom moved and the spins started along c. All the others leave it out.", "The hull is built from a list of measured and predicted phases of these elements, in the same method. Most of those were relaxed by a learned potential and then loosely by DFT, which in a few left the potential's cell as it was.", "In our tests the cohesive energies of 22 transition metals missed by 0.4 eV per atom on average, and a compound carries its elements' errors in proportion.", "The states at the Fermi level are averaged over about 0.1 eV.", "A label such as Ni1 counts that element's sites, in the structure's order.", "The formation energy is relative to ferromagnetic fcc Ni, grey Sn and trigonal Se.", "Our list of phases has no other structure of this formula, so none was compared.", "Without a U, r²SCAN can turn an insulating sulfide or selenide with moments into a metal, as r²SCAN did GaV₄S₈ in our tests, though most such metals had no gap in HSE06 either."], "caution": "Some of these results are doubtful; see the notes after them.", "values": {"formation_energy_eV_per_atom": -0.262, "energy_above_hull_meV_per_atom": 112, "cohesive_energy_eV_per_atom": 3.68, "band_gap_eV": 0.0, "states_at_fermi_level_per_eV_per_atom": 0.34, "unenhanced_sommerfeld_coefficient_mJ_per_K2_per_mol_of_atoms": 0.8, "density_g_per_cm3": 5.94, "volume_Å3_per_atom": 21.32, "magnetic_order": "antiferromagnetic", "kind_of_order_is_decided_in_this_method": true, "net_moment_μB_per_formula_unit": 0.0, "formation_energy_with_spin_orbit_eV_per_atom": -0.26, "band_gap_with_spin_orbit_eV": 0.0, "states_at_fermi_level_with_spin_orbit_per_eV_per_atom": 0.35, "dimensions_of_bonding": 3, "is_polar": true, "nearest_neighbours_Å": {"Ni–Se": 2.32, "Sn–Se": 2.63}, "neighbours": {"Ni1": "4 Se (2 at 2.32 and 2 at 2.33 Å) [NiSe₄ tetrahedron, angles 100 to 118°]", "Ni2": "4 Se at 2.33 to 2.36 Å [NiSe₄ tetrahedron, angles 104 to 122°]", "Sn": "4 Se at 2.63 Å [SnSe₄ tetrahedron]", "Se1": "3 Ni (1 at 2.32, 1 at 2.33 and 1 at 2.35 Å) and 1 Sn at 2.63 Å", "Se2": "3 Ni (1 at 2.33, 1 at 2.34 and 1 at 2.36 Å) and 1 Sn at 2.63 Å"}, "shortest_distances_of_other_pairs_Å": {"Ni–Ni": 3.8, "Ni–Sn": 3.82}, "lowest_mixture_of_other_formulas": [{"formula": "NiSe", "space_group": "P6_3/mmc", "share_of_atoms": 0.75, "formation_energy_eV_per_atom": -0.348, "structure_is_from": "the Materials Project"}, {"formula": "SnSe", "space_group": "Pnma", "share_of_atoms": 0.25, "formation_energy_eV_per_atom": -0.455, "structure_is_from": "the Materials Project"}], "energy_above_that_mixture_meV_per_atom": 112}, "structure": {"cell": {"a": 12.279, "b": 5.617, "c": 5.522, "beta": 116.38}, "sites": [["Ni", "2a", 0, 0, 0], ["Ni", "4c", 0.2395, 0.0082, 0.7415], ["Sn", "2b", 0, 0.4994, 0.5], ["Se", "4c", 0.1356, 0.7685, 0.9144], ["Se", "4c", 0.1369, 0.2365, 0.3507]], "relaxed_in": "r²SCAN", "before_relaxation": {"source": "a calculated one from the Open Quantum Materials Database", "space_group": "I-42m", "cell": {"a": 5.571, "c": 11.069}, "sites": [["Ni", "2a", 0, 0, 0], ["Ni", "4d", 0, 0.5, 0.25], ["Sn", "2b", 0, 0, 0.5], ["Se", "8i", 0.2206, 0.2206, 0.1396]]}}, "notes_on_the_results": {"notes": ["The crystal's relaxation began in space group I-42m with 8 atoms in the primitive cell, and didn't keep that symmetry.", "Through its 4 Se, each Ni shares corners with 8 Ni (Ni–Se–Ni 109 to 119°) and 4 Sn. Through its 4 Se, Sn shares corners with 12 Ni.", "DFT often gives a metal weak moments that the real one lacks, so this one's may not be real."]}, "run_times": {"relaxation_and_ground_state": ["The learned potential PET-OMat, first guess at the structure, which DFT may not use (8 atoms): 9 s on 4 vCPUs (AMD EPYC).", "r²SCAN single point, 9 runs (8 atoms): from 9 s (200 k-points, light settings) to 76 s (600 k-points, spin-polarised) on 4 vCPUs (AMD EPYC), summing to 4.5 min.", "r²SCAN single point, 10 runs (spin-polarised): from 20 s (16 atoms, 100 k-points, light settings) to 56 s (16 atoms, 300 k-points) on 16 vCPUs (AMD EPYC), summing to 5.5 min.", "r²SCAN relaxation, 6 runs (spin-polarised): from 22 s (8 atoms, 245 k-points, 6 steps) to 2.5 min (16 atoms, 120 k-points, 17 steps) on 16 vCPUs (AMD EPYC), summing to 5.6 min.", "r²SCAN single point (8 atoms, 75 k-points, spin-polarised): 72 s on 4 vCPUs (AMD EPYC).", "r²SCAN single point with band energies (16 atoms, 300 k-points, bands at 183 k-points, spin-polarised): 2.1 min on 16 vCPUs (AMD EPYC).", "r²SCAN single point with density of states (16 atoms, 64 k-points, 512-point k-mesh for the density of states, spin-polarised): 76 s on 16 vCPUs (AMD EPYC).", "r²SCAN+SOC single point with density of states (16 atoms, 64 k-points, 512-point k-mesh for the density of states): 3.8 min on 16 vCPUs (AMD EPYC).", "Together these used 5.3 vCPU-hours."]}}